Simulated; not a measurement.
{"formula": "Ca2Pt3AgGe4", "space_group": "P-4m2", "property": "optical response and colour of a metal", "method": {"name": "r²SCAN", "program": "dft", "known_error": "In our tests on 21 metals, its reflectance near 633 nm missed the measured one by 4 percentage points in the median, but by 19 to 28 in copper, TiN and AuAl₂, and in an earlier test by 38 in VN."}, "notes": ["The spectrum is that of independent particles, without local fields or spin–orbit coupling. The free electrons' damping isn't calculated, but taken as 0.1 eV. The transitions between bands are smeared by 0.1 eV, and their lifetimes, which would smooth peaks and dips, are left out.", "A reflectance is a flat surface's at normal incidence, and the colour is that of its mirror reflection in daylight. They and ε are means over polarisations. The film is free-standing and has that mean ε, and the sunlight is AM1.5G. The sphere is far smaller than the wavelength, and a value for a range is a mean over photon energy.", "The lowest plasmon is taken as the first energy at which ε₁ rises through zero with an ε₂ under 2, or under 5 if that zero is sharp. The strongest peak of energy loss can lie far higher. Over 8 eV ε₁ often grazes zero, so the plasmon can be many eV wide, and another zero could have counted. Its energy hasn't been tested against measurement."], "structure": {"cell": {"a": 4.345, "c": 10.148}, "sites": [["Ca", "2g", 0, 0.5, 0.254], ["Pt", "1a", 0, 0, 0], ["Pt", "2g", 0, 0.5, 0.6224], ["Ag", "1b", 0.5, 0.5, 0], ["Ge", "1c", 0.5, 0.5, 0.5], ["Ge", "1d", 0, 0, 0.5], ["Ge", "2g", 0, 0.5, 0.8639]], "relaxed_in": "r²SCAN", "starting_structure": "a calculated one from the Alexandria database"}, "values": {"unscreened_plasma_energy_of_free_electrons_eV": 4.76, "least_unscreened_plasma_energy_over_polarisations_eV": 2.8, "polarisation_of_plasmon_and_onset": "across c", "lowest_plasmon_eV": 14.05, "interband_onset_eV": null, "reflectance_percent": {"450 nm": 46, "550 nm": 60, "633 nm": 67, "650 nm": 68}, "permittivity_at_633_nm": {"ε1": -11, "ε2": 13}, "interband_ε2": {"0.5 eV": 84, "0.75 eV": 54, "1 eV": 35, "1.25 eV": 23, "1.5 eV": 19, "2 eV": 12, "3 eV": 5.6, "5 eV": 7.0}, "plasmonic_quality_−ε1/ε2_at_633_nm": 0.84, "colour_CIELAB": {"L*": 82, "a*": 0, "b*": 14, "C*": 14}, "sunlight_absorbed_by_an_opaque_piece_percent": 35, "daylight_through_a_10_nm_film_percent": 39, "width_of_hyperbolic_range_eV": 0.0, "absorption_of_a_small_sphere_in_water_um2_per_um3": {"400 to 700 nm": 31, "700 to 1350 nm": 5.0}, "mean_interband_ε2_from_800_to_2500_nm": 40}, "ground_state": {"method": "r²SCAN", "program": "dft", "energy_above_hull_meV_per_atom": 39, "magnetic_order": "none"}, "notes_on_the_results": {"notes": ["The free electrons' plasma energy is 4.76 eV (5.5 across c and 2.8 along c). The plasmon is given for light polarised across c, where the crystal conducts best. That polarisation's ε₁ first rises through zero at 3.06 eV, but with an ε₂ of 6.4 that is too damped to count as a plasmon. The lowest zero that is sharp, or has little loss, is the plasmon at 14.05 eV. By axis, the lowest plasmons are: none under 8 eV (a zero at 3.06 eV is too damped) across c and 3.20 eV (a zero at 0.18 eV is too damped) along c.", "Up to 8 eV, the mean ε₂ of the transitions between bands has a local peak of 7.1 at 4.0 eV. For light polarised across c, the ε₂ of the transitions between bands is already over 1 at 0.3 eV, the lowest energy that is looked at, so no onset is given. A clear window, in which it stays under 1 just above the plasmon, is looked for only where the plasmon lies under 5 eV.", "At 633 nm, depending on the polarisation, it reflects 65% across c and 70% along c, a contrast of 5 points.", "Between 0.5 and 5 eV, a small sphere of it in water absorbs with its most prominent peak at 2.98 eV, where its cross-section for each volume is 51 μm² per μm³ and ε is −2.6 + 4.1i for the polarisation that absorbs most. The sphere's plasmon needs ε₁ near −3.5 and a small ε₂.", "From 5.45 eV to 6.20 eV, ε₁ is negative for one polarisation and positive for another, and that is the widest of several such stretches. But to count as hyperbolic it has to be larger in size than ε₂ in both, and no such range is 0.05 eV wide. Within that stretch it comes nearest at 5.76 eV, where ε is 1.4 + 7.2i across c and −0.74 + 6.3i along c."]}, "run_times": {"this_property": ["r²SCAN single point with independent-particle optics (10 atoms, 294 k-points, 147-point k-mesh for the optics, 159 bands, k·p interpolation between the k-points): 96 s on 4 vCPUs (AMD EPYC)."]}}